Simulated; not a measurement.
{"series": "Permittivity and gap: rutile TiO₂ with 6 M for Ti in 8 formula units, with its cations in a quasi-random order, stress-free", "what_changes": "M", "about": "These values are gathered from the members' own records, and the series may have further members that aren't given here. A pair of members is compared in the methods that have both. The methods disagree on it if two put it in opposite orders, each by more than any stated margin, and it's otherwise too close to tell if one is within that margin. Signs are counted likewise. A percentage is null where the mean size is within the margin. Agreement between methods doesn't show that they're right.", "quantities": [{"quantity": "1000 over the mean static permittivity", "methods_and_checks": ["DFT in VASP at 0 K, in small ordered cells, from structures that the learned potential PET-MAD proposed. Each functional has its own relaxations. A ferroelectric cell's permittivity is that of one frozen domain. So a dopant or strain that makes it more polar can lower it here, and yet raise it at room temperature, by bringing the Curie point nearer. No such permittivity has a check against measurements. Of the checks against measurements that bear on such cells, r²SCAN+rVV10 passed 1 and missed 3, as the members' records say. It missed the check of changes with doping and alloying. A doped cell is one arrangement in one shape of cell, either of which can decide the sign of a change. Undoped rutile TiO₂ is much too soft here. Its permittivity in r²SCAN+rVV10 is about 270 along a and 440 along c, against a measured 90 and 167 at room temperature, and 115 and 251 at 4 K (Samara and Peercy). So it probably turns polar too readily with strain or dopants. In PBEsol even the stress-free crystal distorts, by its vibration at (½, ½, ¼), which the real one doesn't."], "agreement": {"margin": 0.4, "all methods": {"on_each_pair's_order": {"agree": 1, "disagree": 5}}, "PBEsol against r²SCAN+rVV10": {"on_each_pair's_order": {"agree": 1, "disagree": 5}, "mean_difference": -1.18, "mean_absolute_difference_as_percent_of_the_mean_size": 41.4}}}, {"quantity": "the permittivity between fields of ±1 MV/cm along the most polarisable axis", "methods_and_checks": ["DFT in VASP at 0 K, in small ordered cells, from structures that the learned potential PET-MAD proposed. Each functional has its own relaxations. Of the checks against measurements that bear on such cells, r²SCAN+rVV10 passed none and missed 1, as the members' records say. A doped cell is one arrangement in one shape of cell, either of which can decide the sign of a change."], "agreement": {"margin": 1.9, "all methods": {"on_each_pair's_order": {"agree": 5, "disagree": 1}}, "PBEsol against r²SCAN+rVV10": {"on_each_pair's_order": {"agree": 5, "disagree": 1}, "mean_difference": 12.2, "mean_absolute_difference_as_percent_of_the_mean_size": 24.9}}}, {"quantity": "the gap, in eV", "methods_and_checks": ["DFT in VASP at 0 K, in small ordered cells, from structures that the learned potential PET-MAD proposed. Each functional has its own relaxations, but for the hybrids and any G₀W₀, which are on the r²SCAN+rVV10 structures. Of the checks against measurements that bear on such cells, HSE06 passed 1 and missed none, as the members' records say. A doped cell is one arrangement in one shape of cell, either of which can decide the sign of a change."], "agreement": {"margin": 0.02, "all methods": {"on_each_pair's_order": {"agree": 5, "disagree": 1}}, "PBEsol against r²SCAN+rVV10": {"on_each_pair's_order": {"agree": 5, "disagree": 0, "too_close_to_tell": 1}, "mean_difference": -0.472, "mean_absolute_difference_as_percent_of_the_mean_size": 17.1}, "HSE06 against r²SCAN+rVV10": {"on_each_pair's_order": {"agree": 5, "disagree": 0, "too_close_to_tell": 1}, "mean_difference": 1.27, "mean_absolute_difference_as_percent_of_the_mean_size": 46.2}, "dielectric-dependent hybrid against r²SCAN+rVV10": {"on_each_pair's_order": {"agree": 5, "disagree": 1}, "mean_difference": 1.41, "mean_absolute_difference_as_percent_of_the_mean_size": 51.1}}}]}